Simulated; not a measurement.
{"formula": "FeCoSi", "space_group": "P6_3/mmc", "property": "magnetic ground state among collinear orders", "method": {"name": "r²SCAN", "program": "dft", "known_error": "On metals of V to Ni other than oxides and halides in our tests, it told rightly whether a magnet has a net moment or is an antiferromagnet in 82 of 96, made strong magnets' net moments 14% too large on average, and gave moments to 13 of 22 that have no magnetic order. Its competing phases and elements may have used any of our builds. Put on one zero, their energies agreed within 0.13 meV per atom in nine of ten, but about one magnetic run in fifty ended in another state."}, "notes": ["The moments are spins alone, and a site's is that within a sphere whose radius is about 0.4 of its atom's shortest bond.", "Moments that are too large can reverse the polarisation's sign, as they do in iron.", "r²SCAN puts the magnetic metals Cr, Fe and Co too low in energy beside many of their compounds, so one that has been made can seem unstable, most of all where that element is among its competing phases.", "In our tests r²SCAN made most magnetic metals' net moments too large, a few by over half. A weak moment can be several times too large, and even a large one may not be real."], "caution": "Some of these results are doubtful; see the notes after them.", "structure": {"cell": {"a": 3.949, "c": 4.933}, "sites": [["Fe", "2a", 0, 0, 0], ["Co", "2c", "1/3", "2/3", 0.25], ["Si", "2d", "1/3", "2/3", 0.75]], "relaxed_in": "r²SCAN", "starting_structure": "a calculated one from the Open Quantum Materials Database"}, "values": {"magnetic_order": "ferromagnetic", "kind_of_order_is_decided_in_this_method": true, "net_moment_μB_per_formula_unit": 3.27, "magnetisation_T": 1.14, "site_moments_μB": {"Fe": 2.69, "Co": 0.79, "Si": -0.07}, "spin_polarisation_at_fermi_level_percent": -46, "list_of_orders": [{"order": "parallel spins", "energy_meV_per_magnetic_atom": 0}, {"order": "spins opposed in none of the Fe–Fe pairs at 2.47 Å, 1/6 of the Co–Fe pairs at 2.59 Å and 1/3 of the Fe–Fe pairs at 3.95 Å (0.4 to 0.8 μB on Co)", "energy_meV_per_magnetic_atom": 11.5}, {"order": "spins opposed in none of the Fe–Fe pairs at 2.47 Å, 1/3 of the Co–Fe pairs at 2.59 Å and 2/3 of the Fe–Fe pairs at 3.95 Å (0.6 μB on Co)", "energy_meV_per_magnetic_atom": 19.7}, {"order": "spins opposed in all of the Fe–Fe pairs at 2.47 Å, half of the Co–Fe pairs at 2.59 Å and none of the Fe–Fe pairs at 3.95 Å (0.5 μB on Co)", "energy_meV_per_magnetic_atom": 195}]}, "ground_state": {"method": "r²SCAN", "program": "dft", "energy_above_hull_meV_per_atom": 142}, "notes_on_the_results": {"notes": ["By their coarse meshes of k-points, the list's energies can be several meV off.", "The polarisation is averaged over about 0.1 eV, and is negative since it favours the minority spin.", "Another structure of this formula, one from the Materials Project in space group Pnma, lies 14 meV per atom below the crystal.", "This is the lowest state found from 11 collinear starts. The list's distances and energies, per Fe or Co atom, are from rougher runs with fewer k-points, on the structure relaxed from parallel spins. With the two compared states relaxed and with the full k-points, the best other state of short period (spins opposed in none of the Fe–Fe pairs at 2.47 Å, 1/3 of Co–Fe at 2.59 Å and 2/3 of Fe–Fe at 3.95 Å) lies 16.4 meV per Fe or Co atom higher. An order that turns over less often, as with two layers up and two down, or unevenly, as with one spin in four, lies closer to parallel spins, at +9.2 meV per Fe or Co atom with the full k-points, but isn't counted as the best other state. The list leaves out further states, from +72 up."]}}